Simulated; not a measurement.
{"formula": "ZrCo", "space_group": "Pm-3m", "property": "surface energy and work function", "of": {"face": "(1 1 0)", "termination": "ZrCo, with ZrCo at 2.27 Å beneath it as cut"}, "method": {"name": "r²SCAN on a slab", "program": "dft", "known_error": "In our r²SCAN tests on four faces of Fe and Ni, work functions were 0.25 to 1.0 eV too low, and Fe's mean surface energy matched measurement; other magnets' are untested."}, "notes": ["Those differ slightly, which adds to the error of any difference between the runs, and can by itself fail a check.", "The slab was started in the crystal's magnetic order, and no other was tried at the face.", "The surface stress is rough: in our test on one face of a metal, it went from 0.8 to 1.9 N/m with the mesh and the thickness.", "The moments are sizes, for each element's outermost atoms, however deep those lie. Each is within a sphere whose radius is about 0.4 of its atom's shortest bond, so a change in that bond at the face changes the value by that alone.", "The cut breaks 27.5 Zr–Co (2.78 Å), 13.7 Co–Co (3.21 Å) and 13.7 Zr–Zr (3.21 Å) bonds per nm², for the two new faces together.", "The slab is bare and stoichiometric. A learned potential (PET-OMat) chose its cut and starting positions, from which r²SCAN relaxed it. A reconstruction may have been missed, and no other thickness was tried.", "The remaining notes are on the crystal's structure and ground state.", "r²SCAN can give a metal moments that are too large, or that the real one lacks, and can choose the wrong order."], "values": {"surface_energy_J_per_m2": 2.0, "work_function_eV": 3.91, "tensile_surface_stress_averaged_over_directions_N_per_m": 3.1, "outer_atoms_move_out_from_slab_middle_A": {"Zr": 0.05, "Co": -0.26}, "moment_within_spheres_of_topmost_atoms_μB": {"Co": 1.21}, "their_moment_within_spheres_in_the_crystal_μB": {"Co": 1.5}}, "structure": {"cell": {"a": 3.209}, "sites": [["Zr", "1a", 0, 0, 0], ["Co", "1b", 0.5, 0.5, 0.5]], "relaxed_in": "r²SCAN", "starting_structure": "a measured one from the Crystallography Open Database", "slab": {"atoms": 14, "thickness_A": 15.9, "surface_cell": {"a": 3.21, "b": 4.54, "gamma": 90.0}}}, "ground_state": {"method": "r²SCAN", "program": "dft", "energy_above_hull_meV_per_atom": 0, "magnetic_order": "ferromagnetic"}, "run_times": {"this_property": ["The learned potential PET-OMat, first guess at the structure, which DFT may not use (2 atoms): 8 s on 4 vCPUs (AMD EPYC).", "The learned potential PET-OMat, screening and relaxations of candidate slabs, 3 runs (at most 96 atoms): from 17 s (1 face) to 35 s (7 faces) on 16 vCPUs, summing to 72 s.", "r²SCAN relaxation in a fixed cell (14 atoms, 96 k-points, spin-polarised, cell with vacuum, 5 steps): 4 s on one H100 GPU.", "r²SCAN relaxation in a fixed cell, 4 runs (spin-polarised, cell with vacuum): from 25 s (10 atoms, 144 k-points, 4 steps) to 89 s (28 atoms, 40 k-points, 5 steps) on 16 vCPUs (AMD EPYC), summing to 3.9 min.", "r²SCAN single point, 6 runs (spin-polarised): from 23 s (2 atoms, 6,069 k-points) to 3.6 min (14 atoms, 204 k-points, cell with vacuum) on 4 vCPUs, summing to 10 min.", "r²SCAN single point, 5 runs (spin-polarised, cell with vacuum): from 26 s (14 atoms, 144 k-points) to 1.9 min (28 atoms, 84 k-points) on 16 vCPUs (AMD EPYC), summing to 5.2 min.", "r²SCAN relaxation in a fixed cell, with its SCF unconverged (28 atoms, 40 k-points, spin-polarised, cell with vacuum): 11 min on 16 vCPUs (AMD EPYC).", "r²SCAN relaxation in a fixed cell (28 atoms, 40 k-points, spin-polarised, cell with vacuum, 5 steps): 33 min on 32 vCPUs (AMD EPYC).", "Together these used 24 vCPU-hours and 4 s of an H100.", "These runs were for 6 cuts of its faces together."]}}